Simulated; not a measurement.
{"formula": "VOF2", "space_group": "P1", "property": "magnetic ground state among collinear orders", "method": {"name": "r²SCAN+U (U = 1 eV on V)", "program": "dft", "known_error": "On oxides and halides with a U in our tests, it told rightly whether a magnet has a net moment or is an antiferromagnet in 158 of 184, missed measured ordered moments by 0.3 μB on average, and gave an order to 10 of 11 that really have none. Its competing phases and elements may have used any of our builds. Put on one zero, their energies agreed within 0.13 meV per atom in nine of ten, but about one magnetic run in fifty ended in another state."}, "notes": ["The moments are spins alone, and a site's is that within a sphere whose radius is about 0.4 of its atom's shortest bond.", "A label such as V1 counts that element's sites, in the structure's order.", "In our tests on five chlorides and bromides, the gap in r²SCAN with a U was up to 1.5 eV too narrow. We have tested no fluoride, whose gap may be several eV too narrow."], "caution": "Some of these results are doubtful; see the notes after them.", "values": {"magnetic_order": "ferromagnetic", "kind_of_order_is_decided_in_this_method": false, "net_moment_μB_per_formula_unit": 1.0, "magnetisation_T": 0.23, "site_moments_μB": {"V1": 0.79, "V2": 0.85, "V4": 0.82, "V5": 0.82, "V6": 1.39, "O3": -0.18, "O4": -0.15, "O5": -0.15, "O6": -0.17}, "list_of_orders": [{"order": "parallel spins", "energy_meV_per_magnetic_atom": 0}, {"order": "spins opposed in none of the V1–V4 pairs at 3.46 Å, none of the V2–V6 pairs at 3.51 Å, none of the V4–V6 pairs at 3.52 Å, none at 3.66 Å, none of the V1–V4 pairs at 3.74 Å and all of the V2–V5 pairs at 5.37 Å", "energy_meV_per_magnetic_atom": 0.0}, {"order": "spins opposed in none of the V1–V4 pairs at 3.46 Å, none of the V2–V6 pairs at 3.51 Å, none of the V4–V6 pairs at 3.52 Å, none at 3.66 Å, all of the V1–V4 pairs at 3.74 Å and all of the V2–V5 pairs at 5.37 Å", "energy_meV_per_magnetic_atom": 0.4}, {"order": "spins opposed in all of the V1–V4 pairs at 3.46 Å, all of the V2–V6 pairs at 3.51 Å, all of the V4–V6 pairs at 3.52 Å, all at 3.66 Å, all of the V1–V4 pairs at 3.74 Å and none of the V2–V5 pairs at 5.37 Å", "energy_meV_per_magnetic_atom": 60}]}, "structure": {"cell": {"a": 5.116, "b": 5.136, "c": 13.096, "alpha": 90.02, "beta": 89.56, "gamma": 60.37}, "sites": [["V", "1a", 0, 0, 0], ["V", "1a", 0.0131, 0.9737, 0.5094], ["V", "1a", 0.3789, 0.2572, 0.3376], ["V", "1a", 0.4001, 0.3193, 0.8338], ["V", "1a", 0.6898, 0.6254, 0.1654], ["V", "1a", 0.7045, 0.6499, 0.6717], ["O", "1a", 0.283, 0.0785, 0.4193], ["O", "1a", 0.592, 0.9988, 0.2552], ["O", "1a", 0.602, 0.3979, 0.7552], ["O", "1a", 0.7159, 0.0682, 0.9249], ["O", "1a", 0.782, 0.3332, 0.0911], ["O", "1a", 0.8016, 0.9065, 0.5878], ["F", "1a", 0.0181, 0.411, 0.2618], ["F", "1a", 0.0208, 0.5832, 0.7629], ["F", "1a", 0.1122, 0.6591, 0.4164], ["F", "1a", 0.1281, 0.2372, 0.9233], ["F", "1a", 0.3033, 0.6461, 0.9278], ["F", "1a", 0.3565, 0.9147, 0.0889], ["F", "1a", 0.3838, 0.7185, 0.582], ["F", "1a", 0.4299, 0.5763, 0.2574], ["F", "1a", 0.43, 0.9828, 0.7556], ["F", "1a", 0.6921, 0.2496, 0.4184], ["F", "1a", 0.9575, 0.7372, 0.0941], ["F", "1a", 0.9737, 0.3196, 0.5882]], "relaxed_in": "r²SCAN+U (U = 1 eV on V)", "starting_structure": "a calculated one from the Materials Project"}, "ground_state": {"method": "r²SCAN+U", "program": "dft", "energy_above_hull_meV_per_atom": 26}, "notes_on_the_results": {"notes": ["By their coarse meshes of k-points, the list's energies can be several meV off.", "The crystal lies 26 meV per atom above another structure of this formula, one from our own calculations in space group Cc.", "The magnetic order is undecided, since the lowest states are too close to rank with confidence. The values are for one of them. The pairs that O or F bridges at over 140° are V–O–V at 3.46 Å (152°) and 3.52 Å (154 to 162°); and V–F–V at 3.66 to 3.86 Å (142 to 157°).", "This is the lowest state found from 47 collinear starts. The list's distances and energies, per magnetic atom, are from rougher runs with fewer k-points, on the structure relaxed from parallel spins. In the rougher runs, an opposed order at +0.4 meV per magnetic atom has a gap in r²SCAN+U that is 0.17 eV wider than parallel spins'. The list leaves out further states, from +0.5 up. The atoms that count as magnetic here are 5/6 of the V.", "The electrons with a U may settle in several states, and this is the lowest that a search found in this cell."]}}